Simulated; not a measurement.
{"formula": "TiO2", "space_group": "P4_2/mnm", "property": "barrier to an ion's migration", "of": {"ion": "O", "charge": -2, "mechanism": "vacancy", "path": "the easiest"}, "method": {"name": "r²SCAN in a supercell, on paths from nudged elastic bands in the learned potential PET-MAD", "program": "The DFT code, with UPET 0.3.1 and ASE 3.30 for the paths", "known_error": "For doubly charged ions in crystals without moments we have compared only four barriers with measurements, which plain r²SCAN missed by 0.1 to 0.3 eV, three of them too low."}, "notes": ["The barrier is the least energy, above the lowest form of one isolated vacancy, at which the hops that were found join into an endless path. The energy to make the vacancy, its binding to other defects, and zero-point motion are left out.", "The supercell has 48 atoms and repeats every 8.8 Å, with the crystal's lattice held. The vacancy is made by removing O²⁻, against a uniform background charge, so no polaron goes with it.", "The potential's own values and the size corrections come from structures that the learned potential PET-MAD relaxed and DFT didn't. The potential was trained on r²SCAN, and has no notion of charge.", "Each energy has its own size correction, for the strain between the defect and its periodic copies, which the potential finds in a cell of 288 atoms. By a sum over point charges, the charge's interaction with its copies makes the barrier too high by about 0.9 eV divided by the static permittivity, which wasn't calculated.", "Fixed settings of the search for hops, unless a run says otherwise: BFGS relaxes the defect's forms to 0.015 eV/Å or for 150 steps, whichever comes first. A band starts with 5 to 9 images between its ends, and has springs of 1 eV/Å² and the improved tangent. FIRE moves it to 0.3 eV/Å or for 25 steps, and then, with its top image climbing and looser limits for the others, to 0.04 eV/Å or for 80 steps. A band that passes a resting place is split there. A top image that hasn't settled is then moved on its own, by BFGS. A hop is given up if its ends relax to other places, if over 0.12 eV/Å is left on its top image, or if an atom jumps over 2.2 Å between images. In a larger cell BFGS relaxes each form and saddle to 0.01 eV/Å or for 110 steps, with a saddle kept from moving along its band. Any band still running 120 minutes into the search is stopped, and so is any relaxation at 180 minutes.", "Fixed settings of DFT's correction of a hop: it takes up to 10 quasi-Newton steps, which start from the potential's force constants and move no atom over 0.2 Å. They end once the next is predicted to change the energy by under 0.02 eV, or 0.06 after the last that is allowed, and that change is added. A saddle whose first forces reach 0.15 eV/Å (rms) is also tested by a step off it.", "The remaining notes are on the crystal's structure and ground state.", "A real form can lie above another if it is made at high pressure or temperature. DFT can also misrank two forms, as r²SCAN puts rutile above anatase, and hcp Co above bcc.", "The gap in r²SCAN is typically 20 to 30% too narrow, by our tests."], "caution": "Some of these results are doubtful; see the notes after them.", "values": {"barrier_eV": 1.08, "path_crosses_the_crystal": "in all three directions", "hops_calculated_in_DFT": [{"between": "two O sites", "length_Å": 2.78, "saddle_above_the_lowest_form_eV": 1.08}], "neighbours_of_the_moving_ion": {"at_the_limiting_saddle": "1 Ti at 1.80 Å, 2 more Ti at 2.24 to 2.28 Å and 4 O at 2.42 to 2.77 Å", "nearest_other_atom_there": "O at 2.85 Å", "nearest_Ti_there_had_they_not_moved": "1.61 Å", "nearest_Ti_when_it_is_on_its_lattice_site": "3 at 1.95 to 1.98 Å"}, "size_correction_in_the_barrier_eV": -0.04, "by_the_learned_potential_alone": {"barrier_eV": 1.23, "energies_along_the_limiting_hop_without_size_correction_eV": [0.0, 0.37, 1.0, 1.27, 0.89, 0.33, 0.01], "limiting_hop_bows_by_Å": 0.3}}, "structure": {"cell": {"a": 4.597, "c": 2.953}, "sites": [["Ti", "2a", 0, 0, 0], ["O", "4f", 0.3046, 0.3046, 0]], "relaxed_in": "r²SCAN", "starting_structure": "a measured one from the Crystallography Open Database"}, "ground_state": {"method": "r²SCAN", "program": "dft", "energy_above_hull_meV_per_atom": 14, "magnetic_order": "none"}, "notes_on_the_results": {"notes": ["In PET-MAD the perfect supercell is slightly unstable: relaxed from small random shifts, its atoms end up to 0.06 Å from their sites, and its energy falls by 1.2 meV per atom, or 0.06 eV in all. The hops are those of the distorted supercell, with one of each kind standing for the rest.", "On the potential's vacancy and saddle, r²SCAN found forces of 0.18 eV/Å (rms). Relaxing them in r²SCAN moved atoms by up to 0.06 Å. That took 1 step for the vacancy and 1 step for the saddle.", "In the supercell the potential has 1.27 eV for the saddle that limits its own easiest path, and on the same structures, with no atom moved, a second potential, PET-OMat, has 1.22 eV.", "The search follows a limited number of forms and hops, and can miss a lower path. Of 6 candidate hops, 3 were followed to a saddle.", "The remaining notes are on the crystal's structure and ground state.", "The crystal lies 14 meV per atom above another structure of this formula, a measured one (COD 7206075) in space group I4_1/amd."]}, "run_times": {"this_property": ["The learned potential PET-MAD, relaxations and nudged elastic bands for a vacancy's hops (47 atoms, at least 3 paths, minima and saddles relaxed again with 287 atoms): 2.2 min on 16 vCPUs (Intel Xeon).", "The learned potential PET-MAD, finite-difference Hessian to precondition DFT's steps, 2 runs (47 atoms): 34 to 36 s each on 4 vCPUs (AMD EPYC).", "r²SCAN single point, 5 runs (47 atoms, 1 k-point, charged cell): 12 to 23 s each on 4 vCPUs (Intel Xeon), summing to 84 s.", "Together these used 45 vCPU-minutes."]}}